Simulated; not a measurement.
{"formula": "La4Cu3Bi8", "space_group": "P-4m2", "property": "optical response and colour of a metal", "method": {"name": "r²SCAN+rVV10", "program": "dft", "known_error": "In our tests on 21 metals, its reflectance near 633 nm missed the measured one by 4 percentage points in the median, but by 19 to 28 in copper, TiN and AuAl₂, and in an earlier test by 38 in VN."}, "notes": ["The spectrum is that of independent particles, without local fields or spin–orbit coupling. The free electrons' damping isn't calculated, but taken as 0.1 eV. The transitions between bands are smeared by 0.1 eV, and their lifetimes, which would smooth peaks and dips, are left out.", "A reflectance is a flat surface's at normal incidence, and the colour is that of its mirror reflection in daylight. They and ε are means over polarisations. The film is free-standing and has that mean ε, and the sunlight is AM1.5G. The sphere is far smaller than the wavelength, and a value for a range is a mean over photon energy. The dip is the lowest clear local minimum from 390 to 750 nm, and its place is only rough.", "r²SCAN+rVV10 puts the filled d bands of Cu too high, so any transitions from them begin too low, in a true metal by some tenths of an eV. r²SCAN+rVV10 misplaces the f levels of La, so the transitions from or to them are unreliable.", "The lowest plasmon is taken as the first energy at which ε₁ rises through zero with an ε₂ under 2, or under 5 if that zero is sharp. The strongest peak of energy loss can lie far higher. Over 8 eV ε₁ often grazes zero, so the plasmon can be many eV wide, and another zero could have counted. Its energy hasn't been tested against measurement."], "structure": {"cell": {"a": 4.566, "c": 20.041}, "sites": [["La", "2g", 0, 0.5, 0.1203], ["La", "2g", 0, 0.5, 0.6133], ["Cu", "1a", 0, 0, 0], ["Cu", "1b", 0.5, 0.5, 0], ["Cu", "1c", 0.5, 0.5, 0.5], ["Bi", "2e", 0, 0, 0.2519], ["Bi", "2f", 0.5, 0.5, 0.2533], ["Bi", "2g", 0, 0.5, 0.4311], ["Bi", "2g", 0, 0.5, 0.9243]], "relaxed_in": "r²SCAN+rVV10", "starting_structure": "a calculated one from the Alexandria database"}, "values": {"unscreened_plasma_energy_of_free_electrons_eV": 4.24, "least_unscreened_plasma_energy_over_polarisations_eV": 1.32, "polarisation_of_plasmon_and_onset": "across c", "lowest_plasmon_eV": 12.83, "interband_onset_eV": null, "reflectance_percent": {"450 nm": 49, "550 nm": 46, "633 nm": 45, "650 nm": 45}, "permittivity_at_633_nm": {"ε1": 6.2, "ε2": 14}, "dip_in_reflectance": {"wavelength_nm": 680, "reflectance_percent": 44}, "interband_ε2": {"0.5 eV": 51, "0.75 eV": 27, "1 eV": 15, "1.25 eV": 11, "1.5 eV": 9.5, "2 eV": 14, "3 eV": 17, "5 eV": 8.2}, "colour_CIELAB": {"L*": 74, "a*": 0, "b*": -3, "C*": 3}, "sunlight_absorbed_by_an_opaque_piece_percent": 45, "daylight_through_a_10_nm_film_percent": 28, "width_of_hyperbolic_range_eV": 0.0, "absorption_of_a_small_sphere_in_water_um2_per_um3": {"400 to 700 nm": 14, "700 to 1350 nm": 7.5}, "mean_interband_ε2_from_800_to_2500_nm": 20}, "ground_state": {"method": "r²SCAN+rVV10", "program": "dft", "energy_above_hull_meV_per_atom": 13, "magnetic_order": "none"}, "notes_on_the_results": {"notes": ["The free electrons' plasma energy is 4.24 eV (5.1 across c and 1.3 along c). The plasmon is given for light polarised across c, where the crystal conducts best. That polarisation's ε₁ first rises through zero at 1.80 eV, but with an ε₂ of 12 that is too damped to count as a plasmon. The lowest zero that is sharp, or has little loss, is the plasmon at 12.83 eV.", "Up to 8 eV, the mean ε₂ of the transitions between bands has a local peak of 18 at 2.8 eV. For light polarised across c, the ε₂ of the transitions between bands is already over 1 at 0.3 eV, the lowest energy that is looked at, so no onset is given. A clear window, in which it stays under 1 just above the plasmon, is looked for only where the plasmon lies under 5 eV.", "The absorption of a small sphere of it in water has no strong, clear peak between 0.5 and 5 eV, but rises to 64 μm² per μm³ by 5 eV. The sphere's plasmon needs ε₁ near −3.5 and a small ε₂.", "From 0.39 eV to 1.80 eV, ε₁ is negative for one polarisation and positive for another, and that is the widest of several such stretches. But to count as hyperbolic it has to be larger in size than ε₂ in both, and no such range is 0.05 eV wide. Within that stretch it comes nearest at 1.42 eV, where ε is −8.8 + 9.9i across c and 9.8 + 11i along c."]}, "run_times": {"this_property": ["r²SCAN+rVV10 single point with independent-particle optics (15 atoms, 196 k-points, 98-point k-mesh for the optics, 274 bands, k·p interpolation between the k-points): 90 s on 16 vCPUs (AMD EPYC)."]}}